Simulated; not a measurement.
{"formula": "FeAl2", "space_group": "Cmcm", "property": "magnetocrystalline anisotropy and orbital moments", "method": {"name": "r²SCAN with spin–orbit coupling, in the projected form, by second variation, summed by tetrahedra", "program": "dft", "known_error": "On 20 ferromagnetic metals in our tests, given their measured structures and orders, it had the measured easy direction for 16 and the anisotropy constant within a factor of two for 10, but another order can reverse its sign. r²SCAN has no unique form for spins that can tilt. On 60 random magnets with small cells, in the DFT code but with smearing, older PAW data and coarser k-meshes, the spin–orbit part in its multicollinear form, which we trust less, differed from the projected form's by a median of 21%, and had the other sign for 6. In the projected form, second variation came within 10% of self-consistent runs for 56 of the 58 of those that had both."}, "notes": ["The anisotropy field is 2K/M, the magnetic hardness is √(K/μ₀M²), and the bound on the energy product is for a coercivity as large as that field.", "The anisotropy is for 0 K, and includes the dipolar energy. We haven't tested the orbital moments against measurements.", "An element's sites are numbered as they come in the structure.", "The remaining notes are on the crystal's structure and ground state.", "r²SCAN puts the magnetic metals Cr, Fe and Co too low in energy beside many of their compounds, so one that has been made can seem unstable, most of all where that element is among its competing phases.", "r²SCAN can give a metal moments that are too large, or that the real one lacks, and can choose the wrong order."], "values": {"anisotropy_constant_MJ_per_m3": 0.19, "anisotropy_energy_meV_per_magnetic_atom": 0.046, "easy_axis": "c", "hard_axis": "a", "direction_is_clear_of_the_k_point_error": true, "anisotropy_field_T": 0.98, "magnetic_hardness_parameter": 1.01, "bound_on_the_energy_product_kJ_per_m3": 46, "spin_magnetisation_T": 0.48, "orbital_moments_μB": {"spins along c": {"Fe": 0.033, "Al1": -0.002}, "spins along b": {"Fe": 0.033, "Al1": -0.003}}}, "structure": {"cell": {"a": 3.44, "b": 12.038, "c": 3.838}, "sites": [["Fe", "4c", 0, 0.0948, 0.25], ["Al", "4c", 0, 0.4281, 0.25], ["Al", "4c", 0, 0.7474, 0.25]], "relaxed_in": "r²SCAN", "starting_structure": "a calculated one from the Alexandria database"}, "ground_state": {"method": "r²SCAN", "program": "dft", "energy_above_hull_meV_per_atom": 57, "magnetic_order": "ferromagnetic"}, "notes_on_the_results": {"notes": ["Spin–orbit coupling is added to the collinear state by second variation. In r²SCAN the spin moments within atomic spheres are Fe 1.84, Al1 −0.05, Al2 −0.06 μB.", "The easiest direction is c. Spins along b cost 0.046 meV per magnetic atom more, and along a, the hardest, 0.203. The barrier between the first two is K = 0.187 MJ/m³, to within about 0.008 from the k-points and how they are summed.", "In meV per magnetic atom, the energy along b less that along c is made of +0.043 from spin–orbit coupling in second variation with smearing, +0.000 from removing the smearing and +0.003 from the dipolar fields between the atoms (without a sample's shape). Half the change in each element's spin–orbit energy is Fe +0.042, Al +0.001. That splits what two elements cause together equally between them, and would add up to the first part if second order were exact.", "Orbital moments are means over a site's atoms, projected on orthogonalised (Löwdin) atomic orbitals, in second variation, and positive where parallel to the atom's spin.", "The dipolar part is summed over the spin density of the run without spin–orbit coupling. It leaves out each atom's field on itself, taking an atom to be all the points that lie nearest to it. With touching spheres as the atoms, it would be +0.005 meV per magnetic atom, in place of +0.003.", "In its projected form, r²SCAN sees the spin density only along the direction that is being tested, so a tilt of the spins away from that direction has no exchange field.", "The finest k-mesh has 4,608 points. The directions' energies are summed on it by tetrahedra, which have no smearing but converge more slowly with the k-mesh. The density, the spin and orbital moments and the elements' shares have a Gaussian smearing of 0.1 eV. The PAW data and the cutoff, of 561 eV, are the defaults of the DFT code.", "The remaining notes are on the crystal's structure and ground state.", "The crystal lies 57 meV per atom above another structure of this formula, one built by analogy with a form of RuAl₂, in space group I4/mmm."]}, "run_times": {"this_property": ["r²SCAN single point (6 atoms, 576 k-points, spin-polarised): 17 s on 4 vCPUs (Intel Xeon).", "NumPy and SciPy, dipolar sum over the spin density: 3 s on 4 vCPUs (Intel Xeon).", "r²SCAN single point with force-theorem magnetic anisotropy, continued from the converged state (6 atoms, 576 k-points, 4,608-point k-mesh for the non-self-consistent bands, spin-polarised): 1.8 min on 4 vCPUs (Intel Xeon).", "Together these used 8.7 vCPU-minutes."]}}